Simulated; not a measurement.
{"material": "amorphous SiO₂/largely crystalline HfO₂ with an oxide layer of 75% La and 25% Al", "family": "dipole layers between amorphous silica and largely crystalline hafnia", "design": {"dopant": "La", "codopant": "Al", "share": 25}, "added_cations_1e14_per_cm2": {"Al": 1.81, "La": 5.44}, "method": "Learned potentials made this structure. NEP89 quenched the two films, and PET-MAD relaxed them, and then, with every mass set to 25 u, melted the middle of the stack at 5000 K, held it at 3200 K for 4.5 ps, cooled it to 1400 K in 9 ps and then to 100 K, and relaxed it. r²SCAN at 500 eV (PAW, Γ point, dipole correction) then relaxed it for up to 12 steps, towards 0.12 eV/Å. Atoms tagged 0 stayed where the potentials put them, and those tagged 2 moved as one body. The undoped stacks' and crystalline oxides' values were calculated beforehand in the DFT code, with the same PAW files. A threshold shift is the vacuum step of a blank, which is the same stack with a layer of HfO₂, less this stack's.", "check_against_measurements": "This method missed its check: for six elements, differences between mean shifts were 0.32 V off, where 0.25 was allowed and predicting no change gives 0.44. That supports a large change's direction, and not its size. The other quantities are unchecked. Measured with Al alone, in other stacks: +40 mV for each 10¹⁴/cm² (Suarez-Segovia et al., IEEE Electron Device Letters), and +0.12 V for 0.56 nm of its oxide (Zheng et al., IEEE Transactions on Electron Devices, 2022).", "limits": "There is no silicon channel, gate metal or fixed charge, and the layer was put at the interface by hand. The potentials have no explicit long-range electrostatics. PET-MAD's energies favour large dipoles more than r²SCAN's do, so it probably exaggerates differences between layers. The slab's free faces can set its gap. The melt's height is fixed by an assumed volume for each oxide, which the added thickness mostly repeats.", "note": "This is one small glass. Its step scatters from glass to glass by 0.6 to 1.2 V, depending on the layer, so only the mean of many is a prediction. A state's shares are as the DFT code divides it among the atoms, and another division would give other shares.", "zero_of_the_shifts": "The blank only adds HfO₂ to HfO₂, which should shift nothing, yet its vacuum step lies 0.26 ± 0.05 V from that of the stack with no layer, for an unknown cause. So the zero of these shifts is unsure by about that much, and those from the blank were mostly more negative than the measured ones.", "threshold_shift_of_all_cells_V": {"mean": -0.486, "standard_error": 0.073, "cells": 128, "mean_from_the_stack_with_no_layer": -0.221}, "r2SCAN": {"vacuum_step_hafnia_less_silica_eV": -1.489, "slab_gap_eV": 4.116, "highest_filled_state_shares": {"Si": 0.02, "O": 0.95, "Hf": 0.0, "La": 0.03, "Al": 0.0}, "lowest_empty_state_shares": {"Si": 0.0, "O": 0.39, "Hf": 0.61, "La": 0.0, "Al": 0.0}, "threshold_shift_V": -0.377, "largest_force_left_eV_per_angstrom": 0.099, "dopants": {"Al": {"effective_coordination_number": 3.93, "oxygen_bond_angstrom": 1.773, "share_of_its_oxygens_on_Si": 0.57, "share_of_its_oxygens_on_Hf": 0.43}, "La": {"effective_coordination_number": 5.05, "oxygen_bond_angstrom": 2.392, "share_of_its_oxygens_on_Si": 0.68, "share_of_its_oxygens_on_Hf": 0.4}}, "Si_O_Si_bridges": 39, "oxygens_on_one_Si": 18, "O_O_bonds": 0}, "structure_from_the_learned_potentials": {"cell_angstrom": [10.5, 10.5, 29.0], "elements": "Si O O O O Si O Si O O O O O O O O Si O O O O Si Si O Si Si Si Si O O O O O O O O O Si O O O Si Si O O O Si O Si Si Si Si O O Si O O O O O O O Si Si O O Si Si O Si O O O O O O O Hf O O O O O O Hf Hf Hf Hf Hf Hf Hf O O Hf Hf Hf Hf Hf Hf Hf Hf Hf Hf O O O O O Hf O O O Hf O O Hf O O O O O O O O O O O O O Hf O O Hf O O O O O Hf O O O O O La La La O O O O La O La O Al O O O O La O O Al", "tags": "00000110011001011111111110001000100000011011111001110100100101001111111022111212111212111222212111111221221221112122111222122212221122221112211211111111111111111111", "positions_angstrom": [[9.438, 1.567, 7.19], [3.667, 6.087, 7.35], [10.252, 8.343, 5.57], [7.912, 2.169, 7.343], [0.241, 3.894, 8.471], [0.62, 9.71, 10.608], [10.348, 0.265, 15.908], [0.986, 3.529, 7.098], [6.335, 0.138, 7.105], [4.792, 0.451, 14.404], [3.781, 2.514, 10.529], [3.45, 8.221, 8.873], [4.907, 9.695, 5.213], [1.202, 2.475, 10.71], [9.073, 8.654, 8.069], [2.477, 3.969, 12.425], [3.714, 4.468, 13.383], [6.284, 2.631, 11.284], [9.306, 3.324, 10.298], [1.457, 9.467, 11.941], [4.962, 4.646, 12.352], [6.459, 6.765, 10.733], [0.224, 3.273, 15.535], [3.156, 5.726, 14.156], [10.026, 4.838, 9.587], [6.342, 1.71, 7.46], [2.511, 9.424, 8.283], [1.383, 8.343, 5.773], [8.765, 6.37, 13.657], [2.467, 2.821, 7.22], [5.47, 8.047, 7.153], [5.261, 2.635, 6.644], [0.205, 5.415, 10.883], [9.355, 0.16, 6.409], [1.267, 4.969, 6.424], [10.402, 2.577, 6.334], [9.43, 6.233, 8.81], [3.481, 10.419, 5.624], [10.253, 1.352, 8.584], [1.707, 10.144, 9.463], [5.375, 6.688, 9.484], [2.72, 5.62, 6.103], [8.967, 1.012, 16.147], [7.045, 5.263, 11.029], [5.819, 1.776, 8.973], [5.914, 7.39, 12.196], [2.561, 2.573, 11.582], [7.583, 8.795, 5.824], [6.082, 9.27, 6.289], [5.218, 1.716, 10.469], [5.952, 7.268, 13.891], [9.092, 7.718, 9.373], [2.229, 6.995, 5.339], [5.001, 0.256, 11.077], [9.071, 9.065, 6.48], [2.196, 9.582, 5.054], [0.006, 2.677, 14.05], [1.453, 8.596, 7.379], [3.56, 4.339, 5.436], [7.698, 7.678, 10.207], [3.37, 10.364, 7.265], [10.103, 0.543, 10.915], [4.518, 7.212, 8.162], [3.714, 2.834, 6.123], [9.396, 2.647, 16.408], [7.455, 3.8, 13.223], [8.773, 7.695, 14.543], [6.435, 4.059, 11.99], [2.657, 1.462, 12.763], [10.294, 1.995, 10.08], [4.23, 3.343, 14.466], [3.457, 1.497, 5.194], [0.303, 9.859, 21.919], [3.808, 2.085, 22.127], [2.045, 3.453, 20.26], [3.054, 0.99, 16.882], [3.53, 1.352, 19.335], [7.306, 0.613, 23.508], [4.557, 6.533, 16.876], [7.302, 9.859, 21.921], [5.614, 8.685, 20.268], [3.763, 3.721, 18.201], [5.548, 3.481, 20.298], [5.554, 7.02, 23.939], [7.282, 4.82, 19.765], [3.806, 0.612, 23.507], [9.205, 2.265, 18.713], [7.394, 9.907, 19.776], [3.256, 1.553, 14.962], [2.054, 8.45, 22.404], [9.055, 3.204, 22.423], [9.053, 4.578, 23.893], [2.056, 1.763, 23.943], [8.988, 7.337, 18.384], [5.555, 8.45, 22.403], [0.168, 9.926, 19.804], [2.113, 2.389, 18.205], [5.319, 2.358, 18.571], [5.568, 7.361, 18.324], [3.637, 4.857, 19.903], [3.969, 9.955, 19.747], [7.304, 5.87, 23.518], [3.804, 5.87, 23.517], [7.239, 8.679, 18.112], [9.054, 7.019, 23.939], [5.553, 9.824, 23.87], [10.419, 8.834, 18.175], [2.052, 4.578, 23.892], [5.556, 3.202, 22.424], [4.258, 9.016, 17.998], [5.368, 5.971, 19.766], [0.648, 0.998, 18.634], [0.304, 5.869, 23.517], [5.628, 2.034, 16.624], [3.802, 4.61, 21.938], [0.305, 0.613, 23.507], [8.966, 0.714, 20.043], [8.24, 0.719, 17.576], [7.288, 6.113, 18.096], [0.303, 4.611, 21.937], [5.554, 4.578, 23.892], [7.305, 4.612, 21.937], [2.082, 9.231, 20.104], [0.305, 2.088, 22.128], [9.057, 9.822, 23.872], [2.053, 7.019, 23.937], [5.894, 0.597, 19.309], [3.805, 7.333, 22.122], [0.304, 7.333, 22.12], [9.055, 8.449, 22.404], [9.031, 5.987, 19.958], [9.022, 3.491, 20.305], [2.056, 3.202, 22.423], [9.056, 1.762, 23.945], [7.304, 7.333, 22.121], [7.306, 2.088, 22.129], [0.075, 4.875, 15.378], [7.313, 3.284, 18.392], [0.38, 4.988, 19.777], [5.557, 1.762, 23.946], [2.056, 9.825, 23.872], [2.097, 6.037, 19.837], [9.006, 8.597, 20.236], [3.8, 9.858, 21.919], [6.116, 10.256, 16.062], [3.743, 9.686, 12.615], [6.545, 3.817, 15.378], [4.565, 8.016, 14.433], [0.324, 3.518, 18.388], [7.89, 0.883, 14.981], [2.187, 10.308, 14.613], [1.711, 9.522, 16.746], [9.654, 8.85, 13.93], [0.123, 0.271, 13.509], [7.154, 8.208, 14.578], [0.388, 6.351, 16.275], [1.665, 2.853, 16.122], [0.069, 6.1, 17.981], [6.013, 5.824, 14.55], [1.893, 7.237, 15.98], [9.789, 4.63, 12.794], [10.229, 8.416, 10.284], [9.344, 7.321, 16.078], [3.562, 6.796, 15.453]]}, "structure_after_r2SCAN": {"cell_angstrom": [10.5, 10.5, 29.0], "elements": "Si O O O O Si O Si O O O O O O O O Si O O O O Si Si O Si Si Si Si O O O O O O O O O Si O O O Si Si O O O Si O Si Si Si Si O O Si O O O O O O O Si Si O O Si Si O Si O O O O O O O Hf O O O O O O Hf Hf Hf Hf Hf Hf Hf O O Hf Hf Hf Hf Hf Hf Hf Hf Hf Hf O O O O O Hf O O O Hf O O Hf O O O O O O O O O O O O O Hf O O Hf O O O O O Hf O O O O O La La La O O O O La O La O Al O O O O La O O Al", "tags": "00000110011001011111111110001000100000011011111001110100100101001111111022111212111212111222212111111221221221112122111222122212221122221112211211111111111111111111", "positions_angstrom": [[9.438, 1.567, 7.19], [3.667, 6.087, 7.35], [10.252, 8.343, 5.57], [7.912, 2.169, 7.343], [0.241, 3.894, 8.471], [0.624, 9.738, 10.603], [10.387, 0.505, 15.826], [0.986, 3.529, 7.098], [6.335, 0.138, 7.105], [4.818, 0.549, 14.357], [3.801, 2.577, 10.481], [3.45, 8.221, 8.873], [4.907, 9.695, 5.213], [1.218, 2.503, 10.692], [9.073, 8.654, 8.069], [2.538, 4.098, 12.326], [3.771, 4.587, 13.295], [6.29, 2.676, 11.295], [9.323, 3.371, 10.298], [1.469, 9.533, 11.936], [5.025, 4.778, 12.275], [6.485, 6.808, 10.699], [0.272, 3.504, 15.434], [3.2, 5.829, 14.089], [10.041, 4.854, 9.569], [6.342, 1.71, 7.46], [2.511, 9.424, 8.283], [1.383, 8.343, 5.773], [8.793, 6.618, 13.521], [2.467, 2.821, 7.22], [5.47, 8.047, 7.153], [5.261, 2.635, 6.644], [0.301, 5.447, 10.81], [9.355, 0.16, 6.409], [1.267, 4.969, 6.424], [10.402, 2.577, 6.334], [9.43, 6.233, 8.81], [3.481, 10.419, 5.624], [10.253, 1.352, 8.584], [1.711, 10.163, 9.452], [5.389, 6.7, 9.471], [2.72, 5.62, 6.103], [9.015, 1.26, 16.059], [7.105, 5.311, 10.953], [5.846, 1.805, 8.972], [5.95, 7.446, 12.154], [2.588, 2.676, 11.536], [7.583, 8.795, 5.824], [6.082, 9.27, 6.289], [5.232, 1.768, 10.458], [5.976, 7.364, 13.84], [9.114, 7.728, 9.368], [2.229, 6.995, 5.339], [4.998, 0.304, 11.039], [9.071, 9.065, 6.48], [2.196, 9.582, 5.054], [0.046, 2.888, 13.963], [1.453, 8.596, 7.379], [3.56, 4.339, 5.436], [7.715, 7.73, 10.182], [3.37, 10.364, 7.265], [10.112, 0.576, 10.895], [4.518, 7.212, 8.162], [3.714, 2.834, 6.123], [9.446, 2.892, 16.317], [7.521, 3.929, 13.151], [8.765, 7.933, 14.415], [6.48, 4.133, 11.929], [2.681, 1.595, 12.746], [10.304, 2.032, 10.066], [4.288, 3.454, 14.354], [3.457, 1.497, 5.194], [0.316, 10.18, 21.782], [3.82, 2.406, 21.99], [2.061, 3.761, 20.132], [3.003, 1.197, 16.83], [3.563, 1.66, 19.238], [7.318, 0.934, 23.371], [4.511, 6.78, 16.842], [7.314, 10.18, 21.784], [5.636, 8.985, 20.136], [3.781, 3.992, 18.069], [5.575, 3.779, 20.162], [5.566, 7.34, 23.802], [7.298, 5.106, 19.625], [3.818, 0.932, 23.369], [9.235, 2.548, 18.601], [7.418, 10.205, 19.637], [3.331, 1.701, 14.908], [2.067, 8.771, 22.266], [9.067, 3.524, 22.286], [9.065, 4.898, 23.755], [2.068, 2.084, 23.806], [9.001, 7.62, 18.253], [5.567, 8.77, 22.266], [0.175, 10.225, 19.677], [2.126, 2.662, 18.087], [5.328, 2.634, 18.453], [5.575, 7.63, 18.222], [3.652, 5.148, 19.753], [3.996, 10.26, 19.61], [7.316, 6.19, 23.381], [3.816, 6.191, 23.38], [7.244, 8.96, 17.972], [9.066, 7.339, 23.801], [5.565, 10.145, 23.733], [10.415, 9.125, 18.063], [2.065, 4.898, 23.755], [5.568, 3.522, 22.287], [4.282, 9.305, 17.875], [5.378, 6.27, 19.675], [0.648, 1.31, 18.56], [0.316, 6.19, 23.379], [5.568, 2.217, 16.513], [3.815, 4.93, 21.801], [0.318, 0.934, 23.369], [8.973, 1.016, 19.947], [8.275, 0.975, 17.486], [7.292, 6.399, 17.988], [0.316, 4.932, 21.8], [5.566, 4.899, 23.755], [7.317, 4.932, 21.8], [2.1, 9.546, 19.947], [0.317, 2.409, 21.991], [9.07, 10.143, 23.734], [2.066, 7.34, 23.8], [5.911, 0.876, 19.171], [3.817, 7.654, 21.984], [0.316, 7.653, 21.983], [9.067, 8.769, 22.266], [9.048, 6.284, 19.831], [9.023, 3.792, 20.169], [2.069, 3.523, 22.286], [9.068, 2.082, 23.808], [7.316, 7.653, 21.983], [7.319, 2.408, 21.992], [0.077, 5.099, 15.265], [7.322, 3.575, 18.222], [0.399, 5.287, 19.636], [5.57, 2.083, 23.808], [2.068, 10.145, 23.734], [2.118, 6.334, 19.677], [9.007, 8.891, 20.106], [3.812, 10.179, 21.781], [6.216, 10.443, 15.981], [3.75, 9.77, 12.598], [6.683, 3.907, 15.316], [4.578, 8.108, 14.347], [0.339, 3.816, 18.262], [7.91, 1.198, 14.912], [2.236, 10.457, 14.567], [1.772, 9.687, 16.686], [9.553, 9.15, 13.805], [0.198, 0.487, 13.439], [7.132, 8.363, 14.521], [0.383, 6.585, 16.136], [1.71, 3.106, 16.023], [0.082, 6.384, 17.849], [6.057, 5.942, 14.542], [1.901, 7.423, 15.835], [9.811, 4.833, 12.729], [10.257, 8.428, 10.274], [9.361, 7.574, 15.945], [3.567, 6.934, 15.365]]}, "run_times": ["melt and quench of 2 cells with the learned potential PET-MAD, 64 runs (164 atoms): 2,437 to 4,564 s each on 4 vCPUs (AMD EPYC, Intel Xeon).", "r²SCAN relaxation, 128 runs (164 atoms): 139 to 1,220 s each on 16 vCPUs (AMD EPYC, Intel Xeon).", "HSE06 single point, 4 runs (164 atoms): 522 to 1,167 s each on 16 vCPUs (AMD EPYC, Intel Xeon)."]}